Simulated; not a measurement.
{"formula": "CePu2H8", "space_group": "Immm", "property": "electric field gradients and quadrupole couplings", "method": {"name": "r²SCAN", "program": "dft", "known_error": "In our tests on 74 crystals, none a known magnet or with a U, 83 quadrupole couplings lay typically 10% from the measured ones, but small ones can be far off, and in four salts with nearly degenerate d orbitals Fe's Mössbauer splittings were mostly 1.6 to 3 times too large."}, "notes": ["The gradients are for atoms at rest. Vzz is the tensor's principal value of largest size. A coupling is the size of eQVzz/h, for the isotope's tabulated quadrupole moment Q (Stone, IAEA, INDC(NDS)-0833, 2021). A site's number counts its element's sites in the structure's order.", "Spin–orbit coupling is left out, which can move the gradients at and beside Ce and Pu. In our tests it moved some heavy elements' by next to nothing, and Bi's in Bi₂Se₃ by over half.", "Our tests had no ²H.", "The remaining notes are on the crystal's structure and ground state.", "r²SCAN leaves the 4f electron of trivalent Ce at the Fermi level, which can make an insulator a metal. A partly filled 4f shell has several states in r²SCAN, and a calculation can end in one that is up to 0.1 eV per atom above the lowest.", "A partly filled 5f shell has several states in r²SCAN, and a calculation can end in one that is up to 0.1 eV per atom above the lowest, with another gap and another ranking of the magnetic orders. In our tests, r²SCAN's volumes for metals with moments on plutonium ran from 6% too small to 10% too large.", "The ground state's moments on plutonium are the spins alone, without the orbital moments that spin–orbit coupling brings. The real moments on plutonium, and their order, may be quite different, and in many such metals they vanish.", "DFT can miss strong correlation in the 5f bands of plutonium, so the real states at the Fermi level may be quite different.", "r²SCAN can give a metal moments that are too large, or that the real one lacks, and can choose the wrong order."], "values": {"sites": {"Ce": {"Vzz_1e21_V_per_m2": null}, "Pu": {"Vzz_1e21_V_per_m2": null}, "H1": {"Vzz_1e21_V_per_m2": 0.13, "asymmetry": 0.79, "Vzz_axis": "along c", "isotope": "2H", "quadrupole_coupling_size_MHz": 0.0087, "highest_NQR_line_MHz": 0.0082}, "H2": {"Vzz_1e21_V_per_m2": -0.09, "asymmetry": 0.21, "Vzz_axis": "along b", "isotope": "2H", "quadrupole_coupling_size_MHz": 0.0063, "highest_NQR_line_MHz": 0.005}, "H3": {"Vzz_1e21_V_per_m2": -0.14, "asymmetry": 0.14, "Vzz_axis": "towards a neighbouring Pu", "isotope": "2H", "quadrupole_coupling_size_MHz": 0.0097, "highest_NQR_line_MHz": 0.0076}}}, "structure": {"cell": {"a": 3.796, "b": 5.425, "c": 11.376}, "sites": [["Ce", "2a", 0, 0, 0], ["Pu", "4i", 0, 0, 0.3234], ["H", "4h", 0, 0.2194, 0.5], ["H", "4j", 0.5, 0, 0.1672], ["H", "8l", 0, 0.267, 0.16]], "relaxed_in": "r²SCAN", "starting_structure": "a calculated one from the Alexandria database"}, "ground_state": {"method": "r²SCAN", "program": "dft", "energy_above_hull_meV_per_atom": 2, "magnetic_order": "antiferromagnetic"}, "notes_on_the_results": {"notes": ["In 10²¹ V/m², Vzz comes out as +5.41 (asymmetry 0.29) at Ce and +12.2 (asymmetry 0.09) at Pu. That isn't given as a value, since the f shell may be partly filled, and this calculation can't be relied on for which of its orbitals are filled.", "The gradients are those of the magnetic state, whose order, uneven filling of the orbitals or slight distortion can give a site a gradient or an asymmetry that the structure's symmetry forbids. Where it makes a site's atoms differ, the largest is given. Vzz runs from −0.090 to −0.086 at H2. An NQR line leaves out the hyperfine field of that order, which would split it.", "The remaining notes are on the crystal's structure and ground state.", "Spin–orbit coupling takes the ground state's density of states at the Fermi level from 0.26 to 0.47 per eV per atom."]}, "run_times": {"this_property": ["r²SCAN single point with electric field gradients, 2 runs (22 atoms, spin-polarised): 2.3 min (378 k-points) and 3.7 min (768 k-points) on 16 vCPUs (Intel Xeon)."]}}